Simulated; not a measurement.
{"formula": "Rb2Zn2Si8O19", "space_group": "C2", "property": "electric field gradients and quadrupole couplings", "method": {"name": "r²SCAN", "program": "dft", "known_error": "In our tests on 74 crystals, 83 quadrupole couplings of various elements lay typically 10% from the measured ones, and within 25% four times in five, though small ones can be far off."}, "notes": ["The gradients are for atoms at rest. Vzz is the tensor's principal value of largest size. A coupling is the size of eQVzz/h, for the isotope's tabulated quadrupole moment Q (Stone, IAEA, INDC(NDS)-0833, 2021). A site's number counts its element's sites in the structure's order.", "The remaining notes are on the crystal's structure and ground state.", "The gap in r²SCAN is typically 20 to 30% too narrow, by our tests."], "caution": "Some of these results are doubtful; see the notes after them.", "structure": {"cell": {"a": 13.892, "b": 5.143, "c": 12.504, "beta": 107.36}, "sites": [["Rb", "4c", 0.129, 0, 0.1509], ["Zn", "4c", 0.2008, 0.0213, 0.911], ["Si", "4c", 0.0003, 0.6659, 0.3329], ["Si", "4c", 0.0736, 0.5178, 0.9239], ["Si", "4c", 0.1275, 0.1746, 0.43], ["Si", "4c", 0.2008, 0.9201, 0.6572], ["O", "2a", 0, 0.6019, 0], ["O", "4c", 0.0142, 0.6359, 0.7996], ["O", "4c", 0.0432, 0.3994, 0.3967], ["O", "4c", 0.0803, 0.9001, 0.3753], ["O", "4c", 0.0856, 0.2101, 0.9231], ["O", "4c", 0.1036, 0.7323, 0.6424], ["O", "4c", 0.1691, 0.1512, 0.5643], ["O", "4c", 0.1811, 0.6697, 0.9686], ["O", "4c", 0.2166, 0.2371, 0.3761], ["O", "4c", 0.246, 0.0247, 0.7815]], "relaxed_in": "r²SCAN", "starting_structure": "a guess, made by putting other elements into another crystal's structure, and relaxing or resizing it with learned potentials"}, "values": {"sites": {"Rb": {"Vzz_1e21_V_per_m2": 2.4, "asymmetry": 0.83, "isotope": "87Rb", "quadrupole_coupling_size_MHz": 7.74, "highest_NQR_line_MHz": 4.29}, "Zn": {"Vzz_1e21_V_per_m2": -5.4, "asymmetry": 0.56, "Vzz_axis": "at 22° to its shortest bond (to O)", "isotope": "67Zn", "quadrupole_coupling_size_MHz": 15.9, "highest_NQR_line_MHz": 4.53}, "Si1": {"Vzz_1e21_V_per_m2": -0.97, "asymmetry": 0.5}, "Si2": {"Vzz_1e21_V_per_m2": -2.83, "asymmetry": 0.68}, "Si3": {"Vzz_1e21_V_per_m2": -1.38, "asymmetry": 0.3}, "Si4": {"Vzz_1e21_V_per_m2": -3.31, "asymmetry": 0.15}, "O1": {"Vzz_1e21_V_per_m2": 9.2, "asymmetry": 0.08, "isotope": "17O", "quadrupole_coupling_size_MHz": 5.69, "highest_NQR_line_MHz": 1.71}, "O2": {"Vzz_1e21_V_per_m2": 9.09, "asymmetry": 0.11, "isotope": "17O", "quadrupole_coupling_size_MHz": 5.63, "highest_NQR_line_MHz": 1.68}, "O3": {"Vzz_1e21_V_per_m2": 9.58, "asymmetry": 0.1, "isotope": "17O", "quadrupole_coupling_size_MHz": 5.93, "highest_NQR_line_MHz": 1.77}, "O4": {"Vzz_1e21_V_per_m2": 9.64, "asymmetry": 0.04, "isotope": "17O", "quadrupole_coupling_size_MHz": 5.97, "highest_NQR_line_MHz": 1.79}, "O5": {"Vzz_1e21_V_per_m2": 5.83, "asymmetry": 0.45, "isotope": "17O", "quadrupole_coupling_size_MHz": 3.61, "highest_NQR_line_MHz": 1.04}, "O6": {"Vzz_1e21_V_per_m2": 9.12, "asymmetry": 0.07, "isotope": "17O", "quadrupole_coupling_size_MHz": 5.65, "highest_NQR_line_MHz": 1.69}, "O7": {"Vzz_1e21_V_per_m2": 8.8, "asymmetry": 0.21, "isotope": "17O", "quadrupole_coupling_size_MHz": 5.45, "highest_NQR_line_MHz": 1.62}, "O8": {"Vzz_1e21_V_per_m2": -6.09, "asymmetry": 0.57, "isotope": "17O", "quadrupole_coupling_size_MHz": 3.77, "highest_NQR_line_MHz": 1.07}, "O9": {"Vzz_1e21_V_per_m2": 9.36, "asymmetry": 0.09, "isotope": "17O", "quadrupole_coupling_size_MHz": 5.79, "highest_NQR_line_MHz": 1.74}, "O10": {"Vzz_1e21_V_per_m2": 6.57, "asymmetry": 0.31, "isotope": "17O", "quadrupole_coupling_size_MHz": 4.07, "highest_NQR_line_MHz": 1.2}}}, "ground_state": {"method": "r²SCAN", "program": "dft", "energy_above_hull_meV_per_atom": 1, "magnetic_order": "none"}, "notes_on_the_results": {"notes": ["Where the asymmetry is near 1, Vzz's sign and axis say little."]}, "run_times": {"this_property": ["r²SCAN single point with electric field gradients (31 atoms, 98 k-points): 27 s on 16 vCPUs (Intel Xeon)."]}}